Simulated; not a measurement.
{"formula": "La6SnTe5", "space_group": "C2/m", "property": "electric field gradients and quadrupole couplings", "method": {"name": "r²SCAN+rVV10", "program": "dft", "known_error": "In our tests on 74 crystals, 83 quadrupole couplings of various elements lay typically 10% from the measured ones, and within 25% four times in five, though small ones can be far off."}, "notes": ["The gradients are for atoms at rest. Vzz is the tensor's principal value of largest size. A coupling is the size of eQVzz/h, for the isotope's tabulated quadrupole moment Q (Stone, IAEA, INDC(NDS)-0833, 2021). A site's number counts its element's sites in the structure's order.", "Spin–orbit coupling is left out, which can move the gradients at and beside Sn and Te. In our tests it moved some heavy elements' by next to nothing, and Bi's in Bi₂Se₃ by over half."], "caution": "Some of these results are doubtful; see the notes after them.", "values": {"sites": {"La1": {"Vzz_1e21_V_per_m2": -4.29, "asymmetry": 0.03, "Vzz_axis": "along its bonds to Sn and Te", "isotope": "139La", "quadrupole_coupling_size_MHz": 21.4, "highest_NQR_line_MHz": 4.58}, "La2": {"Vzz_1e21_V_per_m2": -4.24, "asymmetry": 0.06, "Vzz_axis": "along its bonds to Sn and Te", "isotope": "139La", "quadrupole_coupling_size_MHz": 21.1, "highest_NQR_line_MHz": 4.53}, "Sn": {"Vzz_1e21_V_per_m2": null}, "Te1": {"Vzz_1e21_V_per_m2": 3.4, "asymmetry": 0.72}, "Te2": {"Vzz_1e21_V_per_m2": 1.3, "asymmetry": 0.26}, "Te3": {"Vzz_1e21_V_per_m2": -2.16, "asymmetry": 0.03}}}, "structure": {"cell": {"a": 7.942, "b": 13.774, "c": 7.945, "beta": 109.46}, "sites": [["La", "4i", 0.2446, 0, 0.753], ["La", "8j", 0.2453, 0.1633, 0.2458], ["Sn", "2a", 0, 0, 0], ["Te", "2d", 0, 0.5, 0.5], ["Te", "4g", 0, 0.3336, 0], ["Te", "4h", 0, 0.1688, 0.5]], "relaxed_in": "r²SCAN+rVV10", "starting_structure": "a calculated one from the Alexandria database"}, "ground_state": {"method": "r²SCAN+rVV10", "program": "dft", "energy_above_hull_meV_per_atom": 0, "magnetic_order": "none"}, "notes_on_the_results": {"notes": ["In 10²¹ V/m², Vzz comes out as +0.17 (asymmetry 0.65) at Sn. That isn't given as a value, since it changes much with the k-points.", "At Te1, Te2 and Te3, a coarser mesh of k-points may change the gradient by up to a quarter, or by 0.04 × 10²¹ V/m² where it is small."]}, "run_times": {"this_property": ["r²SCAN+rVV10 single point with electric field gradients, 2 runs (12 atoms): 19 s (240 k-points) and 39 s (8×8×8 k-mesh) on 16 vCPUs (AMD EPYC)."]}}